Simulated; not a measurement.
{"title": "Dissociative adsorption, on bare Ru(0001): N₂H₄ dissociates at a bond to H", "sort": "dissociative adsorption", "process": "Steps of this sort occur in chemical vapour and atomic layer deposition. These molecules and this surface are one of many combinations that were calculated for comparison, and need not be a working process.", "equation": "N₂H₄ → NHNH₂* + H*", "notation": "A star marks what is bound to the surface.", "surface": "bare Ru(0001)", "molecules": ["N₂H₄, hydrazine"], "series": [{"series": "on several surfaces: N₂H₄ dissociates at a bond to H", "what_changes": "the surface", "here": "bare Ru(0001)"}, {"series": "on bare Ru(0001): HY dissociates at a bond to H", "what_changes": "the molecule HY", "here": "N₂H₄"}], "method": {"slab": "The slab was cut from the bulk crystal, with 4 atomic layers. The lowest 2 are held at the bulk's places. The cell has r²SCAN+rVV10's own lattice constants. For this record DFT relaxed all but the 32 held atoms of the slab's 64 (Ru₆₄), in a periodic cell of 10.79 by 10.79 Å at 120° (1.01 nm²) that is 22.5 Å high.", "dft": "Plane-wave PAW DFT in our DFT code, with a cutoff of 510 eV (around which the plane waves fade out), a 3×3 mesh of k-points shifted from Γ by 0.5 and 0.5 of a step, Gaussian smearing of 0.2 eV and a dipole correction. Each gas is one molecule in a box, at the same cutoff. Structures were converged on r²SCAN+rVV10's own forces, to 0.03 eV/Å unless a doubt says otherwise, by our optimiser, in which a learned potential only chooses the next point. Each energy is then a single point with a search for lower electronic states, magnetic ones included. The values in rev-vdW-DF2 and RPBE are such single points on r²SCAN+rVV10's structures, and not those methods' own minima or saddles. RPBE has no dispersion term, so can put a state that dispersion binds, as it does a large adsorbed molecule, far too high.", "search": "Paths were searched with the potential PET-MAD (PET-MAD-S 1.6, learned from r²SCAN without spin), with D3(BJ) added. From 3 choices of reacting atoms it relaxed 218 poses with the bonds half made, tried to climb from 31 of them to saddles, and drove the bonds from 20 other starts, and found 50 paths, repeats included. The choices were of these sorts: over one Ru atom; with the molecule's H brought to a Ru atom bonded to nine Ru, and its N to a Ru atom bonded to nine Ru. A second learned potential made 154 further searches for saddles and relaxed 200 poses of the adsorbed gas. 9 of the lowest paths were then tried in DFT. The record gives one that runs downhill from the gas if there is one, and otherwise the lowest, preferring those without side reactions. Each saddle has a negative curvature in DFT, and was followed down on both sides. A lower path, or another reaction altogether, may exist. Any barrier between the gas and the path's start wasn't searched for in DFT.", "zero_point_terms": "They are harmonic, from the vibrations of 7 atoms at and around the reacting bonds, with all the others held. Each is for r²SCAN+rVV10's own states, and needn't suit a method whose value is between others.", "warnings": "The optimiser's points go through the program's interface for dynamics, which can warn of a trajectory's energy whenever the search jumps to an unrelated structure. A real change of electronic state at a given structure shows against its single point, and is then listed as a doubt."}, "known_errors": ["This sort of step missed our check against measurements. Against 10 barriers from the gas to the dissociation of H₂, CH₄ and NH₃ on elemental metals, derived from experiments, r²SCAN+rVV10 was off by 0.34 eV on average (55% of their mean size), and too low in 9. Of 24 differences over 0.3 eV between those cases, r²SCAN+rVV10 had the right sign in 24, and was off by 0.26 eV (35%) on average. Most of the references are for a rigid face, where ours relaxes. That of H₂ on Ru is on the way in from the gas, where ours is a later saddle. No precursor was checked.", "In 97 random steps of this kind, searched with one potential, a second search with twice the tries found a path more than 0.1 eV lower, or one with no barrier, in 16, where barriers averaged 0.9 eV. Three slower ones hadn't ended, and neither search can find a mechanism that wasn't among its routes.", "On our structures, mostly of non-metals, VASP's single points repeated 133 of r²SCAN+rVV10's barriers to 0.008 eV on average (1% of their mean size), and 159 reaction energies to 0.012 eV (1%). A finer k-mesh moved such values by under 0.01 eV on average (under 1%), and by 0.17 eV at most.", "Energies are electronic ones, extrapolated to no smearing, with no zero-point, thermal or entropy terms and no spin–orbit coupling. They hold for this slab and coverage, and the slab's size wasn't varied for this case."], "reacting_bonds": {"site_and_mechanism": "over one Ru atom", "bonds_to_break": ["H67–N65"], "pairs_that_the_search_drew_together": ["H67–Ru55", "N65–Ru55"]}, "outcome": "One saddle was found on the path.", "values": [{"quantity": "barrier", "definition": "The energy of the saddle less that of the path's start.", "eV": {"r²SCAN+rVV10": 0.93, "rev-vdW-DF2": 0.87, "RPBE": 0.93}, "agreement": "The slab's 2 methods with dispersion span 0.06 eV, or 6% of r²SCAN+rVV10's value.", "zero_point_term_to_add_eV": {"r²SCAN+rVV10": -0.27}}, {"quantity": "saddle's energy from the gas", "definition": "The energy of the saddle less that of the reactants apart. It's negative where the saddle lies below the gas's level.", "eV": {"r²SCAN+rVV10": -0.96, "rev-vdW-DF2": -0.85, "RPBE": 0.16}, "agreement": "The slab's 2 methods with dispersion agree on the sign, and span 0.11 eV, or 11% of r²SCAN+rVV10's value. RPBE, without dispersion, has the opposite sign to r²SCAN+rVV10.", "zero_point_term_to_add_eV": {"r²SCAN+rVV10": -0.19}}, {"quantity": "reverse barrier", "definition": "The energy of the saddle less that of the path's end.", "eV": {"r²SCAN+rVV10": 1.73, "rev-vdW-DF2": 1.6, "RPBE": 1.53}, "agreement": "The slab's 2 methods with dispersion span 0.13 eV, or 8% of r²SCAN+rVV10's value.", "zero_point_term_to_add_eV": {"r²SCAN+rVV10": -0.11}}, {"quantity": "adsorption energy", "definition": "The energy of the path's start less that of the reactants apart. It's negative where the gas binds, before it reacts. Only places near the reacting sites were searched.", "eV": {"r²SCAN+rVV10": -1.9, "rev-vdW-DF2": -1.72, "RPBE": -0.77}, "agreement": "The slab's 2 methods with dispersion agree on the sign, and span 0.18 eV, or 9% of r²SCAN+rVV10's value. RPBE, without dispersion, has the same sign as r²SCAN+rVV10.", "zero_point_term_to_add_eV": {"r²SCAN+rVV10": 0.08}}, {"quantity": "reaction energy", "definition": "The energy of the path's end less that of the reactants apart. It's negative where the step releases energy. The product is the minimum in which this path ends, and may not be the lowest.", "eV": {"r²SCAN+rVV10": -2.69, "rev-vdW-DF2": -2.45, "RPBE": -1.37}, "agreement": "The slab's 2 methods with dispersion agree on the sign, and span 0.24 eV, or 9% of r²SCAN+rVV10's value. RPBE, without dispersion, has the same sign as r²SCAN+rVV10.", "zero_point_term_to_add_eV": {"r²SCAN+rVV10": -0.07}}], "rate_constants": {"about": "log₁₀ of rates in s⁻¹ over one saddle at one site, by harmonic transition-state theory. Each takes its method's energies, and r²SCAN+rVV10's quantum vibrations of the atoms that the zero-point terms cover, with those under 50 cm⁻¹ raised to that. The spread is that of the methods with dispersion. It isn't the whole error, since tunnelling, other paths, anharmonic motion and the other atoms' entropy are left out. None is given where a barrier is too low for the theory, or from a molecule that the method binds by under 3kT. They haven't been checked against measurements, and aren't rates of growth or etching.", "tables": [{"of": "From the path's start over the saddle. The molecule can desorb instead, so this doesn't rank gases by how readily they react.", "rates": [{"celsius": 100, "log10_per_second": {"r²SCAN+rVV10": 3.8, "rev-vdW-DF2": 4.7, "RPBE": 3.9}, "spread_in_decades": 0.9}, {"celsius": 200, "log10_per_second": {"r²SCAN+rVV10": 5.8, "rev-vdW-DF2": 6.5, "RPBE": 5.9}, "spread_in_decades": 0.7}, {"celsius": 300, "log10_per_second": {"r²SCAN+rVV10": 7.1, "rev-vdW-DF2": 7.7, "RPBE": 7.2}, "spread_in_decades": 0.6}, {"celsius": 400, "log10_per_second": {"r²SCAN+rVV10": 8.1, "rev-vdW-DF2": 8.6, "RPBE": 8.1}, "spread_in_decades": 0.5}]}, {"of": "Backwards from the path's end over the saddle.", "rates": [{"celsius": 100, "log10_per_second": {"r²SCAN+rVV10": -8.5, "rev-vdW-DF2": -6.7, "RPBE": -5.8}, "spread_in_decades": 1.8}, {"celsius": 200, "log10_per_second": {"r²SCAN+rVV10": -3.7, "rev-vdW-DF2": -2.3, "RPBE": -1.6}, "spread_in_decades": 1.4}, {"celsius": 300, "log10_per_second": {"r²SCAN+rVV10": -0.6, "rev-vdW-DF2": 0.6, "RPBE": 1.2}, "spread_in_decades": 1.2}, {"celsius": 400, "log10_per_second": {"r²SCAN+rVV10": 1.6, "rev-vdW-DF2": 2.6, "RPBE": 3.1}, "spread_in_decades": 1.0}]}]}, "notes": ["A separate search over sites and conformers found no product of this equation alone that lies more than 0.05 eV below this path's."], "states": {"about": "All of these are r²SCAN+rVV10's, unless a key names another method. An atom's number is its place in the cell, and a bonded neighbour is any atom within about 1.3 times the sum of the covalent radii, which at a saddle can be a mere contact. Energies count from the surface before the step, with any arriving gas far away. An imaginary wavenumber is from DFT's curvature along a direction that the optimiser's model gave, so its size is a lower limit. Stiff vibrations are the harmonic ones above 1300 cm⁻¹, of the atoms around the reacting bonds alone. Where a molecule has no bound empty level, its LUMO is a state of its box. A d band's centre is taken from 10 eV below the Fermi level to 5 eV above. The dipole is the whole cell's, and is positive where its positive end is on top.", "in_order": [{"state": "the surface before the step", "is": "a minimum", "bonded_neighbours_Å": {"Ru55": "9 Ru at 2.57 to 2.70"}, "bader_charges_e": {"Ru55": -0.06}, "work_function_eV": 5.15, "d_band_centres_from_the_fermi_level_eV": {"Ru55": -1.65}, "dipole_e_Å": 0.02}, {"state": "the arriving gas", "is": "a molecule of N₂H₄", "lengths_Å": {"H67–N65": 1.02}, "stiff_vibrations_per_cm": [1305, 1338, 1673, 1686, 3441, 3453, 3547, 3556], "bonded_neighbours_Å": {"N65": "H68 1.01, H67 1.02, N66 1.43", "H67": "N65 1.02"}, "bader_charges_e": {"N65": -0.69, "H67": 0.33}, "homo_lumo_gap_eV": {"r²SCAN+rVV10": 5.77}}, {"state": "the path's start", "is": "a minimum", "energy_eV": -1.9, "lengths_Å": {"H67–N65": 1.02, "H67–Ru55": 2.67, "N65–Ru55": 2.19}, "stiff_vibrations_per_cm": [1381, 1584, 1596, 3377, 3383, 3473, 3482], "bonded_neighbours_Å": {"Ru55": "N65 2.19, 9 Ru at 2.61 to 2.75", "N65": "H68 1.02, H67 1.02, N66 1.47, Ru55 2.19", "H67": "N65 1.02"}, "bader_charges_e": {"Ru55": 0.09, "N65": -0.73, "H67": 0.41, "sum over the atoms from the gas": 0.17}, "work_function_eV": 3.75, "dipole_e_Å": 0.8, "other_bonds_since_the_reactants": "Ru50–N66 formed"}, {"state": "the saddle", "is": "a saddle", "energy_eV": -0.96, "lengths_Å": {"H67–N65": 1.51, "H67–Ru55": 2.21, "N65–Ru55": 2.08}, "imaginary_wavenumber_per_cm": 1272, "stiff_vibrations_per_cm": [1321, 1599, 3379, 3442, 3464], "bonded_neighbours_Å": {"Ru55": "N65 2.08, 9 Ru at 2.61 to 2.78", "N65": "H68 1.02, N66 1.44, Ru55 2.08", "H67": "Ru51 1.86"}, "bader_charges_e": {"Ru55": 0.19, "N65": -0.71, "H67": 0.06, "sum over the atoms from the gas": -0.19}, "work_function_eV": 4.12, "dipole_e_Å": 0.59, "other_bonds_since_the_reactants": "Ru50–N66 and Ru51–H67 formed"}, {"state": "the path's end", "is": "a minimum", "energy_eV": -2.69, "lengths_Å": {"H67–N65": 4.3, "H67–Ru55": 3.32, "N65–Ru55": 2.11}, "stiff_vibrations_per_cm": [1337, 1600, 3373, 3428, 3471], "bonded_neighbours_Å": {"Ru55": "N65 2.11, 9 Ru at 2.60 to 2.76", "N65": "H68 1.02, N66 1.45, Ru54 2.11, Ru55 2.11", "H67": "Ru51 1.88, Ru52 1.90, Ru56 1.91"}, "bader_charges_e": {"Ru55": 0.14, "N65": -0.75, "H67": -0.3, "sum over the atoms from the gas": -0.6}, "work_function_eV": 4.13, "dipole_e_Å": 0.58, "other_bonds_since_the_reactants": "Ru50–N66, Ru51–H67, Ru52–H67, Ru54–N65 and Ru56–H67 formed"}]}, "structures": {"about": "Positions in Å of the reacting groups and the atoms that hold them, with the vacuum along +z. The slab is periodic in its plane, so two bonded atoms may be printed a cell apart. The minima and saddles are r²SCAN+rVV10's.", "the path's start": "Ru50 0.00 3.13 12.35; Ru51 -1.40 5.48 12.28; Ru52 -2.70 7.79 12.31; Ru54 2.75 3.09 12.28; Ru55 1.34 5.44 12.35; Ru56 -0.01 7.80 12.30; N65 0.95 4.96 14.45; N66 0.39 3.61 14.45; H67 0.22 5.61 14.76; H68 1.74 5.02 15.09; H69 -0.39 3.54 15.10; H70 1.12 2.96 14.74", "the saddle": "Ru50 0.00 3.13 12.35; Ru51 -1.42 5.49 12.30; Ru52 -2.71 7.80 12.30; Ru54 2.74 3.09 12.28; Ru55 1.36 5.44 12.33; Ru56 -0.02 7.79 12.33; N65 0.69 5.16 14.29; N66 0.23 3.80 14.43; H67 -0.29 6.10 13.65; H68 1.12 5.52 15.14; H69 -0.63 3.76 14.97; H70 0.95 3.23 14.87", "the path's end": "Ru50 -0.03 3.10 12.32; Ru51 -1.38 5.46 12.31; Ru52 -2.71 7.80 12.32; Ru54 2.69 3.14 12.36; Ru55 1.38 5.43 12.34; Ru56 0.01 7.80 12.32; N65 1.83 4.17 13.98; N66 0.61 3.49 14.36; H67 -1.36 7.00 13.39; H68 2.35 4.47 14.80; H69 -0.01 4.10 14.88; H70 0.82 2.64 14.89"}, "run_times": ["search for the step's paths with the learned potential PET-MAD and D3(BJ) (70 atoms): 691 s on 16 vCPUs (AMD EPYC).", "first guesses at the step's saddles with the learned potential PET-MAD and D3(BJ) (70 atoms): 155 s on 16 vCPUs (AMD EPYC).", "searches for saddles and their ends with a learned potential, and not DFT, 3 runs (70 atoms): 14 to 128 s each on one shared H100.", "turning groups about their bonds, with no energies: 2 s on 4 vCPUs (Intel Xeon).", "relaxations with a learned potential, and not DFT, 2 runs (70 atoms): 25 to 48 s each on one shared H100.", "checks of the proposed structures with the learned potential PET-MAD and D3(BJ), 2 runs (70 atoms): 16 to 62 s each on 8 vCPUs (Intel Xeon).", "r²SCAN+rVV10 relaxation in our DFT code, with the learned potential PET-MAD choosing the steps, 8 runs (64 to 70 atoms): 63 to 314 s each on 16 vCPUs (AMD EPYC, Intel Xeon).", "r²SCAN+rVV10 single point in our DFT code, with a search for lower electronic states, 11 runs (64 to 70 atoms): 371 to 1,965 s each on 16 vCPUs (AMD EPYC, Intel Xeon).", "r²SCAN+rVV10 relaxation of a molecule in our DFT code, with the learned potential PET-MAD choosing the steps (6 atoms): 12 s on 8 vCPUs (AMD EPYC).", "r²SCAN+rVV10 single point of a molecule in our DFT code, with a search for lower electronic states (6 atoms): 12 s on 8 vCPUs (AMD EPYC).", "r²SCAN+rVV10 search for saddles and their ends in our DFT code, with the learned potential PET-MAD choosing the steps (70 atoms): 5,341 s on 16 vCPUs (Intel Xeon 6975P-C).", "search for the lowest product with the learned potential PET-MAD and D3(BJ) (70 atoms): 381 s on 16 vCPUs (AMD EPYC).", "rev-vdW-DF2 single point of a molecule in our DFT code, with a search for lower electronic states (6 atoms): 9 s on 8 vCPUs (AMD EPYC).", "RPBE single point of a molecule in our DFT code, with a search for lower electronic states (6 atoms): 5 s on 8 vCPUs (AMD EPYC).", "rev-vdW-DF2 single point in our DFT code, with a search for lower electronic states (64 atoms): 184 s on 16 vCPUs (AMD EPYC).", "RPBE single point in our DFT code, with a search for lower electronic states (64 atoms): 156 s on 16 vCPUs (AMD EPYC).", "rev-vdW-DF2 single points on 3 structures in our DFT code, with a search for lower electronic states (70 atoms): 704 s on 16 vCPUs (AMD EPYC).", "RPBE single points on 3 structures in our DFT code, with a search for lower electronic states (70 atoms): 1,144 s on 16 vCPUs (Intel Xeon).", "r²SCAN+rVV10 force constants by finite differences in our DFT code, 4 runs (64 to 70 atoms): 118 to 3,022 s each on 16 vCPUs (AMD EPYC, Intel Xeon).", "r²SCAN+rVV10 force constants by finite differences in our DFT code (6 atoms): 61 s on 8 vCPUs (AMD EPYC)."]}